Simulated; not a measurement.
{"formula": "Hf2NbB6", "space_group": "P6/mmm", "property": "relaxed structure and formation energy", "method": {"name": "r²SCAN", "program": "dft", "known_error": "On alloys and other crystals with few anions or none in our tests, it missed measured formation enthalpies by 0.05 eV per atom and volumes by 1.5% on average. Its competing phases and elements may have used one too. Put on one zero, their energies agreed within 0.13 meV per atom in nine of ten, but about one magnetic run in fifty ended in another state."}, "notes": ["A learned potential took the relaxation's first steps, and DFT finished it. No distortion of lower symmetry was looked for, except any that an order of spins or orbitals brings, so the crystal may be unstable against one.", "The values with spin–orbit coupling rest on a further run, with no atom moved. All the others leave it out.", "The hull is built from a list of measured and predicted phases of these elements, in the same method. Most of those were relaxed by a learned potential and then loosely by DFT, which in a few left the potential's cell as it was.", "In our tests the cohesive energies of 22 transition metals missed by 0.4 eV per atom on average, and a compound carries its elements' errors in proportion.", "The states at the Fermi level are averaged over about 0.1 eV.", "The formation energy is relative to hcp Hf, bcc Nb and α-rhombohedral B.", "Our list of phases has no other structure of this formula, so none was compared."], "structure": {"cell": {"a": 5.408, "c": 3.429}, "sites": [["Hf", "2c", "1/3", "2/3", 0], ["Nb", "1a", 0, 0, 0], ["B", "6k", 0.3323, 0, 0.5]], "relaxed_in": "r²SCAN", "before_relaxation": {"source": "a calculated one from the Alexandria database", "space_group": "P6/mmm", "cell": {"a": 5.431, "c": 3.433}, "sites": [["Hf", "2c", "1/3", "2/3", 0], ["Nb", "1a", 0, 0, 0], ["B", "6k", 0.3322, 0, 0.5]]}}, "values": {"formation_energy_eV_per_atom": -0.961, "energy_above_hull_meV_per_atom": 5, "cohesive_energy_eV_per_atom": 7.22, "band_gap_eV": 0.0, "states_at_fermi_level_per_eV_per_atom": 0.2, "unenhanced_sommerfeld_coefficient_mJ_per_K2_per_mol_of_atoms": 0.48, "density_g_per_cm3": 9.84, "volume_Å3_per_atom": 9.65, "magnetic_order": "none", "formation_energy_with_spin_orbit_eV_per_atom": -0.961, "band_gap_with_spin_orbit_eV": 0.0, "states_at_fermi_level_with_spin_orbit_per_eV_per_atom": 0.21, "dimensions_of_bonding": 3, "is_polar": false, "nearest_neighbours_Å": {"B–B": 1.8, "Nb–B": 2.48, "Hf–B": 2.49}, "neighbours": {"Hf": "12 B at 2.49 Å, 5 Hf (3 at 3.12 and 2 at 3.43 Å) and 3 Nb at 3.12 Å", "Nb": "12 B at 2.48 Å, 6 Hf at 3.12 Å and 2 Nb at 3.43 Å", "B": "3 B (2 at 1.80 and 1 at 1.81 Å), 2 Nb at 2.48 Å and 4 Hf at 2.49 Å"}, "lowest_mixture_of_other_formulas": [{"formula": "HfNbB4", "space_group": "Immm", "share_of_atoms": 0.667, "formation_energy_eV_per_atom": -0.915, "structure_is_from": "the Materials Project"}, {"formula": "HfB2", "space_group": "P6/mmm", "share_of_atoms": 0.333, "formation_energy_eV_per_atom": -1.07, "structure_is_from": "the Materials Project"}], "energy_above_that_mixture_meV_per_atom": 5}, "notes_on_the_results": {"notes": ["The relaxed crystal is itself among the listed phases, one from Alexandria.", "No lower state came from starting with parallel or opposed spins."]}, "run_times": {"relaxation_and_ground_state": ["The learned potential PET-MAD, first guess at the structure, which DFT may not use (9 atoms): 11 s on 4 vCPUs (AMD EPYC).", "r²SCAN single point, 8 runs: from 7 s (9 atoms, 490 k-points, light settings) to 17 s (18 atoms, 245 k-points, spin-polarised, light settings) on 4 vCPUs (AMD EPYC), summing to 85 s.", "r²SCAN single point, 2 runs (18 atoms, 240 k-points, spin-polarised, light settings): 16 s each on 16 vCPUs (AMD EPYC).", "r²SCAN relaxation (9 atoms, 539 k-points, 6 steps): 13 s on 4 vCPUs (AMD EPYC).", "r²SCAN single point with band energies (9 atoms, 768 k-points, bands at 204 k-points): 16 s on 4 vCPUs (AMD EPYC).", "r²SCAN single point with density of states (9 atoms, 243 k-points, 1,944-point k-mesh for the density of states): 11 s on 4 vCPUs (AMD EPYC).", "r²SCAN+SOC single point with density of states (9 atoms, 243 k-points, 1,944-point k-mesh for the density of states): 17 s on 16 vCPUs (AMD EPYC).", "Together these used 22 vCPU-minutes."]}}